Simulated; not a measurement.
{"formula": "KAgFeCl5", "space_group": "C2/c", "property": "effective masses", "method": {"name": "r²SCAN+U+rVV10 without spin–orbit coupling or phonons, as the bare bands' conductivity masses, averaged over each edge's carriers at 300 K", "program": "The DFT code and BoltzTraP2 26.3.1"}, "notes": ["A carrier's mass is the harmonic mean over directions.", "The distance to the next band is the least at one k-point, among the states within 0.1 eV of the edge.", "The masses are averaged over magnetic domains.", "The moments are held in their order, which a real crystal may have lost at 300 K. Another order, even of nearly the same energy, can halve or double a heavy mass.", "Values are capped at 50 mₑ. A heavier mass is only rough, and the interpolation's noise can make it far too light.", "These masses can depend strongly on the U, and with the same U two codes differed by a quarter in one of our tests. Real carriers in such a crystal may hop as small polarons, which are left out.", "The remaining notes are on the crystal's structure and ground state.", "In our tests on five chlorides and bromides, the gap in r²SCAN with a U was up to 1.5 eV too narrow.", "r²SCAN+U+rVV10 can choose the wrong magnetic order, or give one to a crystal that really has none."], "caution": "Some of these results are doubtful; see the notes after them.", "structure": {"cell": {"a": 8.962, "b": 12.059, "c": 8.653, "beta": 111.29}, "sites": [["K", "4e", 0, 0.3421, 0.25], ["Ag", "4a", 0, 0, 0], ["Fe", "4e", 0, 0.6726, 0.25], ["Cl", "4e", 0, 0.0896, 0.25], ["Cl", "8f", 0.1309, 0.2222, 0.6329], ["Cl", "8f", 0.1639, 0.4338, 0.9489]], "relaxed_in": "r²SCAN+U+rVV10 (U = 2.5 eV on Fe)", "starting_structure": "a calculated one from the Alexandria database"}, "values": {"electron_mass_mₑ": 27, "electron_masses_by_direction_mₑ": {"along b": 19, "at 9° from the normal to the ab plane": 22, "at 9° from a": "over 50"}, "electron_density_of_states_mass_mₑ": 15, "effective_density_of_conduction_states_at_300_K_per_cm3": 1.5e+21, "distance_to_the_next_conduction_band_of_its_spin_eV": 0.0, "hole_mass_mₑ": 3.0, "hole_masses_by_direction_mₑ": {"along c": 1.1, "along b": 15, "normal to the bc plane": 22}, "hole_density_of_states_mass_mₑ": 6.3, "effective_density_of_valence_states_at_300_K_per_cm3": 3.9e+20, "distance_to_the_next_valence_band_of_its_spin_eV": 0.02}, "ground_state": {"method": "r²SCAN+U+rVV10", "program": "dft", "energy_above_hull_meV_per_atom": 35, "magnetic_order": "antiferromagnetic"}, "notes_on_the_results": {"notes": ["Electrons: 19.1 mₑ along b, 22.5 at 9° from the normal to the ab plane and 71 at 9° from a, with a harmonic mean of 27.0. Their density-of-states mass, with all bands and valleys, is 15.2 mₑ. At the edge's own wavevector, the next band of its spin lies 0.02 eV higher. Among the states within 0.1 eV of the edge, that vertical distance falls to zero.", "The gap of these bands, 0.93 eV, is well under HSE06's, 1.81, but HSE06 can overstate the gaps of such compounds, so either may be the nearer.", "The magnetic cell is twice as large as the crystal's primitive cell. That folds the bands, so the next band can be the same one, brought from another wavevector."], "on_the_method": {"known_error": "We have no test on magnets or on bands as narrow as its electrons' and holes', whose masses depend strongly on the functional and the U, and whose real carriers often hop as small polarons."}}, "run_times": {"this_property": ["r²SCAN+U+rVV10 single point with band energies, 11 runs (32 atoms, 64 k-points, spin-polarised): from 78 s (bands at 2 k-points) to 7.5 min (bands at 160 k-points) on 16 vCPUs, summing to 46 min.", "BoltzTraP2, band interpolation and Boltzmann transport (32 atoms, 28 bands, 694 irreducible k-points): 25 s on 4 vCPUs (AMD EPYC).", "Together these used 12 vCPU-hours."]}}